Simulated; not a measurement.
{"formula": "Rb2YGaSi4O12", "space_group": "C2/c", "property": "orbital make-up of the electronic states", "method": {"name": "r²SCAN, with Löwdin's projections of the states", "program": "our DFT code", "known_error": "In our tests on 61 crystals, our DFT code and VASP agreed within 0.05 eV on a centre and 1 point on a share nine times in ten, but another choice of orbitals often changes a share by 10 to 60% of itself, and typically moves a centre by 0.1 eV, or by 0.3 for an early metal's d and 0.7 for a metal's p."}, "notes": ["Our DFT code projects the states on free atoms' orbitals, made orthogonal by Löwdin's method, and our own script averages over energy, so counts and shares are approximate.", "A shell's centre is the mean energy of the middle 80% of its filled states, over all its element's atoms, and its marks are the means around their 10% and 90% points. Its count includes its share of the bonds, so a formally empty shell has one too.", "What a shell has below the lowest energy that is counted, as in the 2s bands of N, O and F, is left out, so its count can be short.", "Energies are from the valence-band top, and states are counted down to −12 eV, or −17 for Rb 4p and Ga 4s. A shell may have gaps between its marks, so its centre is a mean and needn't be a level. Weight in a distant band can pull a mark far out, and the centre too.", "The shares of the highest filled and the lowest empty state are means over any states that are degenerate with them. Those within 0.3 eV can differ, since a flatter band nearby can outweigh that state.", "The d shell of Y is wide enough to take in part of the neighbours' states, so its weight in the filled states can be too high.", "These states are calculated without spin–orbit coupling, which would split Rb 4p.", "The remaining notes are on the crystal's structure and ground state.", "The gap in r²SCAN is typically 20 to 30% too narrow, by our tests."], "caution": "Some of these results are doubtful; see the notes after them.", "values": {"filled_shells": {"Rb 4p": {"electrons_per_atom": 6.0, "centre_eV": -8.61, "lower_mark_eV": -8.9, "upper_mark_eV": -8.3}, "Y 4d": {"electrons_per_atom": 1.1, "centre_eV": -2.4, "lower_mark_eV": -4.5, "upper_mark_eV": -0.8}, "Ga 4s": {"electrons_per_atom": 0.5, "centre_eV": -6.42, "lower_mark_eV": -8.0, "upper_mark_eV": -4.1}, "Ga 4p": {"electrons_per_atom": 0.8, "centre_eV": -3.98, "lower_mark_eV": -6.1, "upper_mark_eV": -2.0}, "Si 3p": {"electrons_per_atom": 0.9, "centre_eV": -4.29, "lower_mark_eV": -7.0, "upper_mark_eV": -1.8}, "O 2p": {"electrons_per_atom": 5.1, "centre_eV": -2.47, "lower_mark_eV": -5.9, "upper_mark_eV": -0.6}}, "shares_within_0.3_eV_of_the_valence_band_top_percent": {"O 2p": 96, "Y 4d": 1, "Si 3p": 1, "the rest": 2}, "shares_within_0.3_eV_of_the_conduction_band_bottom_percent": {"Ga 4s": 9, "O 2p": 6, "Ga 4p": 1, "Si 3p": 1, "Y 4d": 1, "the rest": 81}, "shares_of_the_highest_filled_state_percent": {"O 2p": 96, "Si 3p": 1, "the rest": 2}, "shares_of_the_lowest_empty_state_percent": {"Ga 4s": 8, "O 2p": 4, "Y 4d": 1, "Ga 4p": 1, "Si 3p": 1, "the rest": 85}}, "structure": {"cell": {"a": 26.933, "b": 7.27, "c": 14.881, "beta": 123.23}, "sites": [["Rb", "8f", 0.0352, 0.2341, 0.4537], ["Rb", "8f", 0.191, 0.006, 0.9654], ["Y", "8f", 0.2312, 0.2178, 0.7503], ["Ga", "8f", 0.0696, 0.2017, 0.7253], ["Si", "8f", 0.0623, 0.2732, 0.922], ["Si", "8f", 0.1198, 0.1402, 0.161], ["Si", "8f", 0.1634, 0.4758, 0.2973], ["Si", "8f", 0.1686, 0.4707, 0.5102], ["O", "8f", 0.0054, 0.3298, 0.6204], ["O", "8f", 0.0667, 0.1384, 0.8405], ["O", "8f", 0.0724, 0.0081, 0.1632], ["O", "8f", 0.0928, 0.1569, 0.0327], ["O", "8f", 0.0981, 0.4639, 0.9411], ["O", "8f", 0.1132, 0.3425, 0.2031], ["O", "8f", 0.1416, 0.3107, 0.7733], ["O", "8f", 0.1734, 0.2927, 0.5777], ["O", "8f", 0.1786, 0.4044, 0.4138], ["O", "8f", 0.1878, 0.0749, 0.2272], ["O", "8f", 0.2124, 0.3623, 0.0763], ["O", "8f", 0.2228, 0.4807, 0.2968]], "relaxed_in": "r²SCAN", "starting_structure": "a measured one from the Crystallography Open Database"}, "ground_state": {"method": "r²SCAN", "program": "our DFT code", "energy_above_hull_meV_per_atom": 0, "magnetic_order": "none"}, "notes_on_the_results": {"notes": ["The highest energy at which Rb 4p holds most of the states is −8.26 eV, with no empty range between that and the next filled states.", "The rest of the states lies in shells that aren't named, such as most elements' outer s, or in no orbital, as between the atoms. At the conduction-band bottom it is so large that the named shells are a poor description. Most metals' empty p shells aren't projected on, so their neighbours' counts and shares take in part of that weight."]}, "run_times": {"this_property": ["Our DFT code, r²SCAN single point with density of states (80 atoms, 4×4×4 k-mesh, 9×9×9 k-mesh for the density of states): 20 min on 16 vCPUs (AMD EPYC)."]}}